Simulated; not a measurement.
{"formula": "SrPF", "space_group": "Cmcm", "property": "relaxed structure and formation energy", "method": {"name": "r²SCAN", "program": "dft", "known_error": "On oxides and halides in our tests, it missed measured formation enthalpies by 0.07 eV per atom and volumes by 1% on average. Its competing phases and elements may have used any of our builds. Put on one zero, their energies agreed within 0.13 meV per atom in nine of ten, but about one magnetic run in fifty ended in another state."}, "notes": ["A learned potential took the relaxation's first steps, and DFT finished it. No distortion of lower symmetry was looked for, except any that an order of spins or orbitals brings, so the crystal may be unstable against one.", "The hull is built from a list of measured and predicted phases of these elements, in the same method. Most of those were relaxed by a learned potential and then loosely by DFT, which in a few left the potential's cell as it was.", "The states at the Fermi level are averaged over about 0.1 eV.", "The formation energy is relative to fcc Sr (ferromagnetic in r²SCAN, unlike the real metal; the moments lower that metal by about 8 meV per Sr atom), black P (measured enthalpies usually start from red P or else from white P, which lies higher) and F₂ molecules.", "Our list of phases has no other structure of this formula, so none was compared."], "structure": {"cell": {"a": 4.173, "b": 13.932, "c": 3.961}, "sites": [["Sr", "4c", 0, 0.1488, 0.25], ["P", "4c", 0, 0.4606, 0.25], ["F", "4c", 0, 0.7445, 0.25]], "relaxed_in": "r²SCAN", "before_relaxation": {"source": "a calculated one from the Alexandria database", "space_group": "Cmcm", "cell": {"a": 4.222, "b": 14.058, "c": 3.965}, "sites": [["Sr", "4c", 0, 0.1478, 0.25], ["P", "4c", 0, 0.4598, 0.25], ["F", "4c", 0, 0.7438, 0.25]]}}, "values": {"formation_energy_eV_per_atom": -2.572, "energy_above_hull_meV_per_atom": 26, "cohesive_energy_eV_per_atom": 4.59, "band_gap_eV": 0.0, "states_at_fermi_level_per_eV_per_atom": 0.14, "unenhanced_sommerfeld_coefficient_mJ_per_K2_per_mol_of_atoms": 0.32, "density_g_per_cm3": 3.97, "volume_Å3_per_atom": 19.19, "magnetic_order": "none", "dimensions_of_bonding": 3, "is_polar": false, "nearest_neighbours_Å": {"P–P": 2.26, "Sr–F": 2.48}, "neighbours": {"Sr": "4 F at 2.48 Å and 6 P (4 at 3.26 and 2 at 3.35 Å)", "P": "2 P at 2.26 Å (122° apart) and 6 Sr (4 at 3.26 and 2 at 3.35 Å)", "F": "4 Sr at 2.48 Å"}, "shortest_distances_of_other_pairs_Å": {"Sr–Sr": 3.96}, "lowest_mixture_of_other_formulas": [{"formula": "SrF2", "space_group": "Fm-3m", "share_of_atoms": 0.5, "formation_energy_eV_per_atom": -4.24, "structure_is_from": "the Materials Project"}, {"formula": "SrP2", "space_group": "P2_1/c", "share_of_atoms": 0.5, "formation_energy_eV_per_atom": -0.955, "structure_is_from": "the Materials Project"}], "energy_above_that_mixture_meV_per_atom": 26}, "notes_on_the_results": {"notes": ["Through its 6 P and 4 F, Sr shares faces with 6 Sr, edges with 8 Sr, and corners with 4 Sr.", "No moments survive from a start with parallel spins. The first, coarse run had moments, which died in the relaxation.", "Its electrons could fill whole bands, but these overlap the next by at least 1.11 eV."]}, "run_times": {"relaxation_and_ground_state": ["The learned potential PET-MAD, first guess at the structure, which DFT may not use (6 atoms): 16 s on 4 vCPUs (AMD EPYC).", "r²SCAN single point, 4 runs (6 atoms): from 5 s (72 k-points, spin-polarised) to 13 s (792 k-points) on 4 vCPUs (AMD EPYC), summing to 33 s.", "r²SCAN relaxation, 3 runs (6 atoms): from 10 s (336 k-points, spin-polarised, 5 steps) to 11 s (792 k-points, 6 steps) on 16 vCPUs (AMD EPYC), summing to 31 s.", "r²SCAN single point with band energies (6 atoms, 400 k-points, bands at 296 k-points): 7 s on 16 vCPUs (AMD EPYC).", "Together these used 13 vCPU-minutes."]}}